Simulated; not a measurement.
{"material": "SrSi on 3C-SiC(001)", "family": "contacts to silicon carbide", "design": {"semiconductor": "3C-SiC", "face": "(001)", "contact": "SrSi"}, "name": "SrSi on 3C-SiC(001)", "semiconductor": "3C-SiC", "semiconductor_face": "(001)", "contact": "SrSi", "contact_structure": "relaxed from COD 1538529", "contact_space_group": "Cmcm", "spin": "none, so any magnetic order is left out", "terminating_element": null, "segregated_element": null, "method": "Periodic cells of alternating semiconductor and contact, each with two interfaces and its own orientation of the contact, which takes the strain. The learned potential PET-MAD chose each cell's endings and arrangement. Our DFT code then relaxed all but the semiconductor's middle in r²SCAN (PAW, 480 eV). A barrier joins r²SCAN's Fermi level to the bulk's HSE06 band edges through the electrostatic potential in that middle, with spin–orbit coupling in the valence edge. It and the interface energy are means of the cell's two interfaces. The interface energy is against the bulk semiconductor and the strained contact, whose strain energy is the learned potential's, at the chemical potentials given, which are in the middle of any range that is left free, and against the pure element for any added atoms. That with no reservoir has each cell at the potentials that favour it least, of those that the two crystals allow. A relaxation has settled once its forces are under 0.12 eV/Å and the next step promises under 0.03 eV, or once they are under 0.35 eV/Å and two steps have gained under 0.03 eV.", "check_against_measurements": {"summary": "This method failed its comparison with measurements on such contacts. Against 8 published barriers of cleanly laid or reacted contacts on bare 6H-SiC, it was 0.39 eV off (root mean square), and 0.18 eV too high on average. Seven more, on oxygen-covered 3C-SiC, were 0.71 eV too low. Over all 15, the difference between two contacts was 0.51 eV off, which is worse than the 0.41 eV of predicting none, and had the right sign in only 12 of 23 pairs that differ by 0.2 eV or more. Most compounds, and interface energies, are unchecked. The calculated gaps are 0.11 to 0.14 eV under the measured ones in Hara's thesis (Kyoto University). So these values are this method's, and aren't known to be a real contact's.", "properties": {}}, "notes": ["every interface is clean and at 0 K; the search lets the outer 3 to 4 Å of each crystal mix, which for a reactive metal can take up most or all of the contact, as that may be only 11 Å thick", "the search is short and can miss the lowest arrangement, and the barriers have no image lowering or band bending", "the k-mesh is shifted to leave out the zone's centre, so states at a band's very edge aren't sampled; a negative barrier means that the Fermi level lies in the band, and its size is rough", "VASP supplied the band edges' small steps from the k-mesh to the true extrema, and the spin–orbit shift"], "caution": "Some of these results are doubtful; see the notes after them.", "electron_barrier_eV": 0.37, "hole_barrier_eV": 1.85, "hse06_band_gap_eV": 2.22, "interface_energy_J_per_m2": 1.76, "interface_energy_with_no_reservoir_J_per_m2": 2.11, "values_are": "means over the cells", "cells_without_a_result": 0, "barrier_standard_error_eV": 0.15, "barrier_standard_error_is": "from the difference between a cell's two interfaces", "chemical_potentials_against_the_elements_eV": {"Si": -0.36, "C": -0.36, "Sr": -0.75}, "cells": [{"contact_face": "(110)", "contact_strains_percent": [1.2, 0.1], "area_angstrom2": 75.8, "formula": "C73Si99Sr18", "electron_barrier_eV": 0.55, "hole_barrier_eV": 1.67, "interface_energy_J_per_m2": 1.67, "rough_electron_barriers_at_the_semiconductors_upper_and_lower_faces_from_the_field_in_its_middle_eV": [0.61, 0.49], "k_mesh": [4, 2, 1], "largest_force_eV_per_angstrom": 0.084, "relaxation_settled": true, "thickest_mixed_layer_angstrom": 0.0, "contact_atoms": 37, "contact_atoms_over_3.6_angstrom_from_the_semiconductors": 22, "structure_from_the_learned_potential": {"lattice_angstrom": [[6.157, 0.0, 0.0], [0.0, 12.314, 0.0], [2.103, 0.146, 35.34]], "species": ["Sr", "Sr", "Sr", "Sr", "Sr", "Sr", "Si", "Si", "Si", "Si", "Si", "Si", "Si", "Si", "Si", "Si", "C", "C", "C", "C", "C", "C", "C", "C", "Si", "Si", "Si", "Si", "Si", "Si", "Si", "Si", "C", "C", "C", "C", "C", "C", "C", "C", "Si", "Si", "Si", "Si", "Si", "Si", "Si", "Si", "C", "C", "C", "C", "C", "C", "C", "C", "Si", "Si", "Si", "Si", "Si", "Si", "Si", "Si", "C", "C", "C", "C", "C", "C", "C", "C", "Si", "Si", "Si", "Si", "Si", "Si", "Si", "Si", "C", "C", "C", "C", "C", "C", "C", "C", "Si", "Si", "Si", "Si", "Si", "Si", "Si", "Si", "C", "C", "C", "C", "C", "C", "C", "C", "Si", "Si", "Si", "Si", "Si", "Si", "Si", "Si", "C", "C", "C", "C", "C", "C", "C", "C", "Si", "Si", "Si", "Si", "Si", "Si", "Si", "Si", "C", "C", "C", "C", "C", "C", "C", "C", "Si", "Si", "Si", "Si", "Si", "Si", "Si", "Si", "C", "C", "C", "C", "C", "C", "C", "C", "Si", "Si", "Si", "Si", "Si", "Si", "Si", "Si", "C", "Si", "Si", "Si", "Si", "Si", "Sr", "Sr", "Sr", "Sr", "Sr", "Sr", "Si", "Si", "Si", "Si", "Si", "Si", "Sr", "Sr", "Sr", "Sr", "Sr", "Sr", "Si", "Si", "Si", "Si", "Si", "Si"], "cartesian_positions_angstrom": [[6.101, 3.087, -14.614], [6.044, 11.338, -13.656], [6.044, 7.144, -13.661], [3.07, 0.953, -12.917], [3.072, 5.218, -12.916], [3.073, 9.24, -12.467], [0.016, 1.838, -11.873], [0.014, 4.327, -11.871], [1.229, 10.855, -10.459], [1.227, 7.627, -10.46], [4.911, 10.856, -10.456], [4.911, 7.627, -10.454], [4.432, 4.584, -10.218], [4.433, 1.583, -10.218], [1.733, 4.583, -10.208], [1.734, 1.583, -10.207], [1.527, 9.242, -9.407], [4.62, 9.242, -9.401], [1.537, 12.32, -9.247], [1.536, 6.162, -9.249], [4.618, 6.16, -9.248], [4.619, 12.322, -9.247], [4.594, 3.084, -9.142], [1.568, 3.083, -9.135], [3.074, 9.24, -8.301], [6.154, 9.24, -8.253], [3.078, 6.199, -8.167], [3.078, 12.28, -8.166], [0.0, 0.016, -8.16], [-0.001, 6.149, -8.161], [0.002, 3.082, -8.107], [3.082, 3.083, -8.041], [3.076, 7.739, -7.123], [3.077, 10.739, -7.123], [-0.002, 10.763, -7.119], [6.155, 7.716, -7.12], [-0.0, 1.535, -7.054], [6.157, 4.629, -7.054], [3.079, 4.659, -7.046], [3.079, 1.506, -7.045], [1.538, 7.718, -6.013], [4.616, 10.757, -6.013], [1.539, 10.758, -6.013], [4.616, 7.718, -6.013], [1.538, 4.636, -5.967], [1.538, 1.526, -5.967], [4.62, 1.525, -5.966], [4.62, 4.636, -5.966], [1.538, -0.017, -4.903], [1.54, 3.08, -4.896], [1.538, 6.178, -4.903], [1.538, 9.237, -4.906], [4.618, -0.018, -4.903], [4.616, 3.08, -4.896], [4.618, 6.178, -4.903], [4.618, 9.237, -4.906], [3.079, 9.236, -3.81], [3.079, 0.0, -3.81], [3.079, 3.079, -3.81], [3.079, 6.157, -3.81], [6.157, 9.236, -3.81], [6.157, 0.0, -3.81], [6.157, 3.079, -3.81], [0.0, 6.157, -3.81], [3.079, 10.775, -2.721], [3.079, 1.539, -2.721], [3.079, 4.618, -2.721], [3.079, 7.696, -2.721], [6.157, 10.775, -2.721], [6.157, 1.539, -2.721], [6.157, 4.618, -2.721], [0.0, 7.696, -2.721], [4.618, 7.696, -1.633], [4.618, 10.775, -1.633], [4.618, 1.539, -1.633], [4.618, 4.618, -1.633], [1.539, 7.696, -1.633], [1.539, 10.775, -1.633], [1.539, 1.539, -1.633], [1.539, 4.618, -1.633], [4.618, 9.236, -0.544], [4.618, 0.0, -0.544], [4.618, 3.079, -0.544], [4.618, 6.157, -0.544], [1.539, 9.236, -0.544], [1.539, 0.0, -0.544], [1.539, 3.079, -0.544], [1.539, 6.157, -0.544], [0.0, 6.157, 0.544], [0.0, 9.236, 0.544], [0.0, 0.0, 0.544], [0.0, 3.079, 0.544], [3.079, 6.157, 0.544], [3.079, 9.236, 0.544], [3.079, 0.0, 0.544], [3.079, 3.079, 0.544], [0.0, 7.696, 1.633], [0.0, 10.775, 1.633], [0.0, 1.539, 1.633], [0.0, 4.618, 1.633], [3.079, 7.696, 1.633], [3.079, 10.775, 1.633], [3.079, 1.539, 1.633], [3.079, 4.618, 1.633], [1.539, 4.618, 2.721], [1.539, 7.696, 2.721], [1.539, 10.775, 2.721], [1.539, 1.539, 2.721], [4.618, 4.618, 2.721], [4.618, 7.696, 2.721], [4.618, 10.775, 2.721], [4.618, 1.539, 2.721], [1.539, 6.157, 3.81], [1.539, 9.236, 3.81], [1.539, 0.0, 3.81], [1.539, 3.079, 3.81], [4.618, 6.157, 3.81], [4.618, 9.236, 3.81], [4.618, 0.0, 3.81], [4.618, 3.079, 3.81], [3.084, 3.069, 4.92], [3.085, 6.141, 4.883], [3.085, 9.248, 4.877], [3.084, 0.006, 4.914], [6.152, 3.07, 4.925], [6.151, 6.14, 4.884], [6.152, 9.247, 4.876], [-0.005, 0.007, 4.914], [6.143, 7.694, 5.915], [3.093, 7.697, 5.915], [6.148, 10.778, 5.983], [3.092, 10.777, 5.987], [3.084, 4.611, 6.006], [6.149, 4.614, 6.014], [3.089, 1.535, 6.056], [6.147, 1.532, 6.061], [1.538, 7.694, 6.938], [4.619, 7.708, 6.998], [1.539, 10.753, 7.048], [1.542, 4.633, 7.092], [4.626, 10.763, 7.097], [4.611, 4.628, 7.121], [1.544, 1.53, 7.15], [4.613, 1.519, 7.201], [1.543, 9.175, 8.026], [1.547, 6.224, 8.073], [4.604, 6.212, 8.135], [4.625, 9.214, 8.141], [1.554, 12.251, 8.187], [1.539, 3.115, 8.219], [4.612, 3.111, 8.29], [4.608, 12.23, 8.304], [0.02, 6.495, 9.135], [3.039, 9.044, 9.156], [0.055, 8.925, 9.147], [3.05, 6.542, 9.171], [0.064, 12.167, 9.318], [0.03, 3.187, 9.357], [3.042, 3.167, 9.37], [3.014, 12.015, 9.384], [2.778, 10.391, 10.403], [0.885, 10.365, 10.863], [2.746, 5.019, 10.909], [0.319, 5.024, 10.915], [2.731, 1.439, 10.943], [0.315, 1.488, 10.958], [4.624, 7.336, 12.118], [4.525, 11.534, 12.299], [4.583, 3.244, 12.665], [1.582, 5.288, 13.82], [1.553, 1.143, 13.843], [1.598, 9.42, 13.73], [4.644, 9.373, 14.953], [4.593, 1.149, 15.159], [4.613, 5.329, 15.131], [3.284, 7.38, 15.515], [3.283, 11.39, 15.56], [3.242, 3.237, 15.638], [0.164, 7.38, 16.915], [0.152, 11.393, 16.936], [0.128, 3.234, 16.939], [3.404, 9.385, 18.223], [3.443, 1.08, 18.134], [3.446, 5.389, 18.121], [0.387, 9.383, 19.617], [0.288, 1.067, 19.426], [0.288, 5.396, 19.42], [5.137, 7.402, 20.048], [5.138, 11.371, 20.052], [5.152, 3.235, 19.951]]}, "structure_relaxed_in_r2scan": {"lattice_angstrom": [[6.157, 0.0, 0.0], [0.0, 12.314, 0.0], [2.15, 0.152, 35.44]], "species": ["Sr", "Sr", "Sr", "Sr", "Sr", "Sr", "Si", "Si", "Si", "Si", "Si", "Si", "Si", "Si", "Si", "Si", "C", "C", "C", "C", "C", "C", "C", "C", "Si", "Si", "Si", "Si", "Si", "Si", "Si", "Si", "C", "C", "C", "C", "C", "C", "C", "C", "Si", "Si", "Si", "Si", "Si", "Si", "Si", "Si", "C", "C", "C", "C", "C", "C", "C", "C", "Si", "Si", "Si", "Si", "Si", "Si", "Si", "Si", "C", "C", "C", "C", "C", "C", "C", "C", "Si", "Si", "Si", "Si", "Si", "Si", "Si", "Si", "C", "C", "C", "C", "C", "C", "C", "C", "Si", "Si", "Si", "Si", "Si", "Si", "Si", "Si", "C", "C", "C", "C", "C", "C", "C", "C", "Si", "Si", "Si", "Si", "Si", "Si", "Si", "Si", "C", "C", "C", "C", "C", "C", "C", "C", "Si", "Si", "Si", "Si", "Si", "Si", "Si", "Si", "C", "C", "C", "C", "C", "C", "C", "C", "Si", "Si", "Si", "Si", "Si", "Si", "Si", "Si", "C", "C", "C", "C", "C", "C", "C", "C", "Si", "Si", "Si", "Si", "Si", "Si", "Si", "Si", "C", "Si", "Si", "Si", "Si", "Si", "Sr", "Sr", "Sr", "Sr", "Sr", "Sr", "Si", "Si", "Si", "Si", "Si", "Si", "Sr", "Sr", "Sr", "Sr", "Sr", "Sr", "Si", "Si", "Si", "Si", "Si", "Si"], "cartesian_positions_angstrom": [[6.13, 3.084, -14.646], [6.035, 11.321, -13.636], [6.038, 7.155, -13.639], [3.071, 0.928, -12.951], [3.073, 5.239, -12.95], [3.073, 9.239, -12.477], [0.019, 1.851, -11.883], [0.019, 4.312, -11.883], [1.237, 10.85, -10.475], [1.237, 7.624, -10.475], [4.905, 10.851, -10.47], [4.905, 7.624, -10.471], [4.444, 4.586, -10.22], [4.445, 1.575, -10.22], [1.724, 4.586, -10.214], [1.724, 1.575, -10.214], [1.524, 9.237, -9.403], [4.622, 9.237, -9.399], [1.535, 12.323, -9.25], [1.535, 6.152, -9.25], [4.622, 6.15, -9.25], [4.622, 12.325, -9.25], [4.596, 3.08, -9.147], [1.572, 3.08, -9.143], [3.074, 9.237, -8.313], [6.154, 9.237, -8.268], [3.078, 6.198, -8.171], [3.078, 12.276, -8.171], [0.0, 0.016, -8.161], [0.0, 6.145, -8.161], [0.004, 3.08, -8.1], [3.083, 3.08, -8.037], [3.077, 7.735, -7.119], [3.077, 10.739, -7.119], [-0.002, 10.764, -7.117], [6.155, 7.71, -7.116], [0.001, 1.537, -7.046], [6.158, 4.623, -7.046], [3.08, 4.654, -7.043], [3.08, 1.506, -7.042], [1.538, 7.715, -6.016], [4.617, 10.758, -6.016], [1.538, 10.758, -6.016], [4.617, 7.715, -6.015], [1.54, 4.634, -5.964], [1.54, 1.525, -5.964], [4.619, 1.525, -5.964], [4.619, 4.634, -5.964], [1.539, -0.017, -4.9], [1.542, 3.079, -4.893], [1.539, 6.176, -4.9], [1.538, 9.236, -4.906], [4.618, -0.017, -4.9], [4.616, 3.079, -4.893], [4.618, 6.175, -4.9], [4.619, 9.236, -4.905], [3.079, 9.236, -3.81], [3.079, 0.0, -3.81], [3.079, 3.079, -3.81], [3.079, 6.157, -3.81], [6.157, 9.236, -3.81], [6.157, 0.0, -3.81], [6.157, 3.079, -3.81], [0.0, 6.157, -3.81], [3.079, 10.775, -2.721], [3.079, 1.539, -2.721], [3.079, 4.618, -2.721], [3.079, 7.696, -2.721], [6.157, 10.775, -2.721], [6.157, 1.539, -2.721], [6.157, 4.618, -2.721], [0.0, 7.696, -2.721], [4.618, 7.696, -1.633], [4.618, 10.775, -1.633], [4.618, 1.539, -1.633], [4.618, 4.618, -1.633], [1.539, 7.696, -1.633], [1.539, 10.775, -1.633], [1.539, 1.539, -1.633], [1.539, 4.618, -1.633], [4.618, 9.236, -0.544], [4.618, 0.0, -0.544], [4.618, 3.079, -0.544], [4.618, 6.157, -0.544], [1.539, 9.236, -0.544], [1.539, 0.0, -0.544], [1.539, 3.079, -0.544], [1.539, 6.157, -0.544], [0.0, 6.157, 0.544], [0.0, 9.236, 0.544], [0.0, 0.0, 0.544], [0.0, 3.079, 0.544], [3.079, 6.157, 0.544], [3.079, 9.236, 0.544], [3.079, 0.0, 0.544], [3.079, 3.079, 0.544], [0.0, 7.696, 1.633], [0.0, 10.775, 1.633], [0.0, 1.539, 1.633], [0.0, 4.618, 1.633], [3.079, 7.696, 1.633], [3.079, 10.775, 1.633], [3.079, 1.539, 1.633], [3.079, 4.618, 1.633], [1.539, 4.618, 2.721], [1.539, 7.696, 2.721], [1.539, 10.775, 2.721], [1.539, 1.539, 2.721], [4.618, 4.618, 2.721], [4.618, 7.696, 2.721], [4.618, 10.775, 2.721], [4.618, 1.539, 2.721], [1.539, 6.157, 3.81], [1.539, 9.236, 3.81], [1.539, 0.0, 3.81], [1.539, 3.079, 3.81], [4.618, 6.157, 3.81], [4.618, 9.236, 3.81], [4.618, 0.0, 3.81], [4.618, 3.079, 3.81], [3.083, 3.07, 4.926], [3.084, 6.14, 4.884], [3.084, 9.248, 4.877], [3.083, 0.008, 4.92], [6.152, 3.069, 4.932], [6.15, 6.14, 4.886], [6.152, 9.248, 4.877], [-0.004, 0.009, 4.919], [6.144, 7.696, 5.912], [3.09, 7.697, 5.912], [6.149, 10.777, 5.98], [3.088, 10.774, 5.984], [3.08, 4.614, 6.004], [6.148, 4.616, 6.014], [3.087, 1.537, 6.06], [6.147, 1.531, 6.069], [1.538, 7.698, 6.936], [4.618, 7.707, 6.992], [1.537, 10.753, 7.05], [1.541, 4.635, 7.097], [4.622, 10.761, 7.092], [4.606, 4.627, 7.122], [1.544, 1.529, 7.168], [4.61, 1.52, 7.215], [1.544, 9.174, 8.03], [1.546, 6.232, 8.073], [4.603, 6.209, 8.122], [4.624, 9.213, 8.124], [1.554, 12.241, 8.192], [1.534, 3.125, 8.227], [4.609, 3.119, 8.295], [4.603, 12.22, 8.3], [0.011, 6.512, 9.124], [3.05, 9.034, 9.146], [0.039, 8.917, 9.139], [3.055, 6.55, 9.158], [0.057, 12.143, 9.333], [0.024, 3.213, 9.379], [3.037, 3.174, 9.384], [3.014, 11.997, 9.39], [2.814, 10.359, 10.422], [0.91, 10.366, 10.85], [2.75, 5.035, 10.893], [0.315, 5.07, 10.915], [2.728, 1.429, 10.926], [0.276, 1.486, 10.922], [4.581, 7.417, 11.973], [4.521, 11.538, 12.267], [4.578, 3.258, 12.622], [1.567, 5.303, 13.779], [1.548, 1.137, 13.788], [1.585, 9.441, 13.722], [4.637, 9.375, 14.972], [4.599, 1.171, 15.154], [4.606, 5.312, 15.141], [3.252, 7.373, 15.504], [3.26, 11.399, 15.553], [3.219, 3.242, 15.634], [0.179, 7.374, 16.943], [0.159, 11.404, 16.965], [0.144, 3.237, 16.932], [3.411, 9.388, 18.227], [3.455, 1.084, 18.147], [3.459, 5.386, 18.139], [0.427, 9.388, 19.713], [0.338, 1.113, 19.482], [0.341, 5.36, 19.479], [5.142, 7.392, 20.049], [5.143, 11.384, 20.06], [5.191, 3.236, 19.988]]}}, {"contact_face": "(010)", "contact_strains_percent": [2.5, -5.4], "area_angstrom2": 75.8, "formula": "C73Si104Sr24", "electron_barrier_eV": 0.29, "hole_barrier_eV": 1.94, "interface_energy_J_per_m2": 1.65, "rough_electron_barriers_at_the_semiconductors_upper_and_lower_faces_from_the_field_in_its_middle_eV": [0.6, -0.03], "k_mesh": [4, 2, 1], "largest_force_eV_per_angstrom": 0.09, "relaxation_settled": true, "thickest_mixed_layer_angstrom": 0.0, "contact_atoms": 48, "contact_atoms_over_3.6_angstrom_from_the_semiconductors": 32, "structure_from_the_learned_potential": {"lattice_angstrom": [[-6.157, 0.0, 0.0], [-3.079, -12.314, 0.0], [4.161, 6.024, 39.13]], "species": ["Sr", "Sr", "Sr", "Sr", "Si", "Si", "Si", "Si", "Si", "Si", "Si", "Si", "Si", "Si", "Si", "Si", "C", "C", "C", "C", "C", "C", "C", "C", "Si", "Si", "Si", "Si", "Si", "Si", "Si", "Si", "C", "C", "C", "C", "C", "C", "C", "C", "Si", "Si", "Si", "Si", "Si", "Si", "Si", "Si", "C", "C", "C", "C", "C", "C", "C", "C", "Si", "Si", "Si", "Si", "Si", "Si", "Si", "Si", "C", "C", "C", "C", "C", "C", "C", "C", "Si", "Si", "Si", "Si", "Si", "Si", "Si", "Si", "C", "C", "C", "C", "C", "C", "C", "C", "Si", "Si", "Si", "Si", "Si", "Si", "Si", "Si", "C", "C", "C", "C", "C", "C", "C", "C", "Si", "Si", "Si", "Si", "Si", "Si", "Si", "Si", "C", "C", "C", "C", "C", "C", "C", "C", "Si", "Si", "Si", "Si", "Si", "Si", "Si", "Si", "C", "C", "C", "C", "C", "C", "C", "C", "Si", "Si", "Si", "Si", "Si", "Si", "Si", "Si", "C", "C", "C", "C", "C", "C", "C", "C", "Si", "Si", "Si", "Si", "Si", "Si", "Si", "Si", "C", "Si", "Si", "Si", "Si", "Sr", "Sr", "Sr", "Sr", "Sr", "Sr", "Sr", "Sr", "Si", "Si", "Si", "Si", "Si", "Si", "Si", "Si", "Sr", "Sr", "Sr", "Sr", "Sr", "Sr", "Sr", "Sr", "Si", "Si", "Si", "Si", "Si", "Si", "Si", "Si", "Sr", "Sr", "Sr", "Sr"], "cartesian_positions_angstrom": [[-2.94, -4.562, -13.152], [-6.314, -7.75, -13.154], [-3.508, -10.56, -13.158], [-5.742, -1.756, -13.15], [-3.14, -7.645, -12.157], [-6.106, -4.671, -12.155], [-2.917, -1.232, -12.07], [-6.325, -11.076, -12.07], [-4.414, -4.613, -10.377], [-4.825, -7.692, -10.378], [-7.546, -7.694, -10.367], [-1.69, -4.608, -10.366], [-1.272, -1.504, -10.323], [-7.968, -10.8, -10.324], [-4.461, -10.786, -10.302], [-4.772, -1.515, -10.301], [-4.62, -6.153, -9.287], [-1.541, -6.151, -9.279], [-1.506, -3.065, -9.278], [-7.732, -9.238, -9.279], [-4.646, -9.229, -9.268], [-4.591, -3.074, -9.268], [-1.52, 0.004, -9.225], [-7.717, -12.306, -9.224], [-6.156, -6.14, -8.187], [-3.082, -6.166, -8.187], [-3.054, -3.056, -8.177], [-6.183, -9.25, -8.177], [-3.1, -9.212, -8.169], [-6.136, -3.093, -8.169], [-6.157, -12.309, -8.169], [-3.079, -12.31, -8.108], [-6.167, -7.693, -7.105], [-3.071, -4.613, -7.104], [-6.15, -4.619, -7.085], [-3.087, -7.687, -7.085], [-3.073, -1.531, -7.083], [-6.164, -10.775, -7.083], [-3.085, -10.753, -7.07], [-6.153, -1.553, -7.07], [-4.628, -7.692, -5.995], [-1.538, -4.618, -5.995], [-4.608, -4.617, -5.996], [-7.699, -7.691, -5.995], [-4.611, -1.542, -5.983], [-1.538, -1.542, -5.983], [-4.625, -10.767, -5.983], [-7.699, -10.767, -5.983], [-7.696, -9.229, -4.902], [-1.54, -6.155, -4.905], [-1.54, -3.081, -4.901], [-4.622, -9.229, -4.902], [-4.618, -6.155, -4.906], [-4.615, -3.081, -4.901], [-4.618, 0.002, -4.902], [-1.54, 0.002, -4.902], [-6.157, -12.314, -3.81], [-6.157, -9.236, -3.81], [-6.157, -6.157, -3.81], [-3.079, -12.314, -3.81], [-3.079, -9.236, -3.81], [-3.079, -6.157, -3.81], [-3.079, -3.079, -3.81], [-6.157, -3.079, -3.81], [-6.157, -10.775, -2.721], [-6.157, -7.696, -2.721], [-6.157, -4.618, -2.721], [-3.079, -10.775, -2.721], [-3.079, -7.696, -2.721], [-3.079, -4.618, -2.721], [-3.079, -1.539, -2.721], [-6.157, -1.539, -2.721], [-1.539, -1.539, -1.633], [-4.618, -10.775, -1.633], [-4.618, -7.696, -1.633], [-4.618, -1.539, -1.633], [-7.696, -10.775, -1.633], [-7.696, -7.696, -1.633], [-1.539, -4.618, -1.633], [-4.618, -4.618, -1.633], [-1.539, 0.0, -0.544], [-4.618, -9.236, -0.544], [-4.618, -6.157, -0.544], [-4.618, 0.0, -0.544], [-7.696, -9.236, -0.544], [-1.539, -6.157, -0.544], [-1.539, -3.079, -0.544], [-4.618, -3.079, -0.544], [-6.157, -3.079, 0.544], [-3.079, -12.314, 0.544], [-3.079, -9.236, 0.544], [-3.079, -3.079, 0.544], [-6.157, -12.314, 0.544], [-6.157, -9.236, 0.544], [-6.157, -6.157, 0.544], [-3.079, -6.157, 0.544], [-6.157, -1.539, 1.633], [-3.079, -10.775, 1.633], [-3.079, -7.696, 1.633], [-3.079, -1.539, 1.633], [-6.157, -10.775, 1.633], [-6.157, -7.696, 1.633], [-6.157, -4.618, 1.633], [-3.079, -4.618, 1.633], [-4.618, -4.618, 2.721], [-4.618, -1.539, 2.721], [-7.696, -10.775, 2.721], [-1.539, -4.618, 2.721], [-1.539, -1.539, 2.721], [-4.618, -10.775, 2.721], [-4.618, -7.696, 2.721], [-7.696, -7.696, 2.721], [-4.618, -3.079, 3.81], [-7.696, -12.314, 3.81], [-7.696, -9.236, 3.81], [-1.539, -3.079, 3.81], [-4.618, -12.314, 3.81], [-4.618, -9.236, 3.81], [-4.618, -6.157, 3.81], [-1.539, -6.157, 3.81], [-3.083, -6.152, 4.889], [-3.074, -3.081, 4.9], [-6.153, -12.312, 4.905], [-6.156, -6.162, 4.896], [-6.158, -3.074, 4.901], [-3.078, -12.32, 4.905], [-3.081, -9.245, 4.898], [-6.157, -9.242, 4.91], [-3.101, -7.692, 5.958], [-6.157, -4.619, 5.974], [-3.058, -1.539, 5.986], [-3.078, -4.622, 5.99], [-6.165, -7.699, 5.997], [-3.08, -10.786, 6.002], [-6.15, -1.538, 6.01], [-6.152, -10.78, 6.021], [-7.744, -7.674, 7.043], [-4.633, -4.627, 7.066], [-1.523, -4.625, 7.067], [-4.58, -1.556, 7.075], [-4.607, -7.701, 7.074], [-7.708, -10.786, 7.098], [-1.541, -1.534, 7.105], [-4.6, -10.79, 7.118], [-7.769, -9.19, 8.117], [-4.641, -6.162, 8.153], [-1.52, -3.094, 8.156], [-4.589, -3.096, 8.159], [-1.568, -6.158, 8.16], [-4.57, -0.035, 8.178], [-4.607, -9.243, 8.196], [-4.595, -12.308, 8.249], [-6.221, -9.108, 9.144], [-6.134, -2.94, 9.238], [-6.18, -6.377, 9.242], [-3.118, -5.919, 9.25], [-3.045, -3.318, 9.251], [-6.079, -0.32, 9.273], [-3.071, -9.198, 9.345], [-6.157, -12.205, 9.355], [-6.459, -10.55, 10.29], [-8.186, -10.869, 10.935], [-6.149, -4.679, 11.008], [-3.324, -7.54, 11.036], [-2.823, -1.65, 11.042], [-6.56, -7.788, 11.964], [-4.718, -11.113, 12.015], [-5.76, -1.77, 12.024], [-3.066, -4.642, 12.043], [-6.212, -4.742, 14.548], [-2.497, -1.677, 14.555], [-7.831, -10.901, 14.528], [-3.783, -7.796, 14.458], [-3.143, -4.73, 15.42], [-5.536, -1.663, 15.413], [-4.738, -10.885, 15.392], [-6.933, -7.819, 15.38], [-4.326, -3.196, 16.886], [-0.499, -0.109, 16.879], [-5.858, -9.359, 16.885], [-1.974, -6.29, 16.86], [-1.237, -3.196, 17.738], [-3.572, -0.114, 17.742], [-2.785, -9.356, 17.73], [-5.058, -6.288, 17.72], [-4.282, -3.209, 20.264], [-0.472, -0.126, 20.257], [-5.886, -9.36, 20.259], [-1.994, -6.284, 20.224], [-1.19, -3.217, 21.117], [-3.549, -0.127, 21.124], [-2.821, -9.35, 21.117], [-5.076, -6.285, 21.084], [-2.333, -1.673, 22.584], [-7.833, -10.896, 22.585], [-4.032, -7.83, 22.607], [-6.133, -4.743, 22.601], [-5.375, -1.631, 23.448], [-4.793, -10.938, 23.449], [-7.187, -7.817, 23.434], [-2.978, -4.753, 23.429]]}, "structure_relaxed_in_r2scan": {"lattice_angstrom": [[-6.157, 0.0, 0.0], [-3.079, -12.314, 0.0], [4.153, 6.03, 39.094]], "species": ["Sr", "Sr", "Sr", "Sr", "Si", "Si", "Si", "Si", "Si", "Si", "Si", "Si", "Si", "Si", "Si", "Si", "C", "C", "C", "C", "C", "C", "C", "C", "Si", "Si", "Si", "Si", "Si", "Si", "Si", "Si", "C", "C", "C", "C", "C", "C", "C", "C", "Si", "Si", "Si", "Si", "Si", "Si", "Si", "Si", "C", "C", "C", "C", "C", "C", "C", "C", "Si", "Si", "Si", "Si", "Si", "Si", "Si", "Si", "C", "C", "C", "C", "C", "C", "C", "C", "Si", "Si", "Si", "Si", "Si", "Si", "Si", "Si", "C", "C", "C", "C", "C", "C", "C", "C", "Si", "Si", "Si", "Si", "Si", "Si", "Si", "Si", "C", "C", "C", "C", "C", "C", "C", "C", "Si", "Si", "Si", "Si", "Si", "Si", "Si", "Si", "C", "C", "C", "C", "C", "C", "C", "C", "Si", "Si", "Si", "Si", "Si", "Si", "Si", "Si", "C", "C", "C", "C", "C", "C", "C", "C", "Si", "Si", "Si", "Si", "Si", "Si", "Si", "Si", "C", "C", "C", "C", "C", "C", "C", "C", "Si", "Si", "Si", "Si", "Si", "Si", "Si", "Si", "C", "Si", "Si", "Si", "Si", "Sr", "Sr", "Sr", "Sr", "Sr", "Sr", "Sr", "Sr", "Si", "Si", "Si", "Si", "Si", "Si", "Si", "Si", "Sr", "Sr", "Sr", "Sr", "Sr", "Sr", "Sr", "Sr", "Si", "Si", "Si", "Si", "Si", "Si", "Si", "Si", "Sr", "Sr", "Sr", "Sr"], "cartesian_positions_angstrom": [[-2.925, -4.523, -13.2], [-6.316, -7.792, -13.2], [-3.507, -10.556, -13.197], [-5.732, -1.757, -13.197], [-3.131, -7.592, -12.141], [-6.108, -4.723, -12.142], [-2.875, -1.202, -12.139], [-6.365, -11.109, -12.137], [-4.442, -4.624, -10.376], [-4.796, -7.688, -10.376], [-7.571, -7.7, -10.369], [-1.667, -4.613, -10.369], [-1.304, -1.517, -10.345], [-7.933, -10.795, -10.344], [-4.472, -10.788, -10.33], [-4.766, -1.523, -10.33], [-4.619, -6.156, -9.276], [-1.54, -6.156, -9.278], [-1.515, -3.073, -9.276], [-7.722, -9.24, -9.276], [-4.643, -9.232, -9.274], [-4.594, -3.08, -9.274], [-1.522, 0.001, -9.239], [-7.716, -12.314, -9.238], [-6.157, -6.141, -8.179], [-3.08, -6.172, -8.18], [-3.06, -3.058, -8.177], [-6.177, -9.255, -8.176], [-3.097, -9.216, -8.172], [-6.14, -3.096, -8.172], [-6.158, -12.313, -8.177], [-3.079, -12.314, -8.124], [-6.164, -7.697, -7.1], [-3.072, -4.617, -7.1], [-6.152, -4.619, -7.079], [-3.084, -7.694, -7.079], [-3.075, -1.533, -7.082], [-6.162, -10.78, -7.082], [-3.083, -10.76, -7.073], [-6.154, -1.553, -7.073], [-4.627, -7.695, -5.993], [-1.54, -4.618, -5.993], [-4.609, -4.618, -5.993], [-7.696, -7.695, -5.992], [-4.614, -1.542, -5.986], [-1.538, -1.542, -5.985], [-4.623, -10.772, -5.986], [-7.698, -10.772, -5.985], [-7.695, -9.233, -4.903], [-1.539, -6.157, -4.905], [-1.541, -3.081, -4.903], [-4.621, -9.233, -4.903], [-4.618, -6.157, -4.906], [-4.615, -3.08, -4.903], [-4.619, -0.0, -4.902], [-1.539, 0.0, -4.903], [-6.157, -12.314, -3.81], [-6.157, -9.236, -3.81], [-6.157, -6.157, -3.81], [-3.079, -12.314, -3.81], [-3.079, -9.236, -3.81], [-3.079, -6.157, -3.81], [-3.079, -3.079, -3.81], [-6.157, -3.079, -3.81], [-6.157, -10.775, -2.721], [-6.157, -7.696, -2.721], [-6.157, -4.618, -2.721], [-3.079, -10.775, -2.721], [-3.079, -7.696, -2.721], [-3.079, -4.618, -2.721], [-3.079, -1.539, -2.721], [-6.157, -1.539, -2.721], [-1.539, -1.539, -1.633], [-4.618, -10.775, -1.633], [-4.618, -7.696, -1.633], [-4.618, -1.539, -1.633], [-7.696, -10.775, -1.633], [-7.696, -7.696, -1.633], [-1.539, -4.618, -1.633], [-4.618, -4.618, -1.633], [-1.539, 0.0, -0.544], [-4.618, -9.236, -0.544], [-4.618, -6.157, -0.544], [-4.618, 0.0, -0.544], [-7.696, -9.236, -0.544], [-1.539, -6.157, -0.544], [-1.539, -3.079, -0.544], [-4.618, -3.079, -0.544], [-6.157, -3.079, 0.544], [-3.079, -12.314, 0.544], [-3.079, -9.236, 0.544], [-3.079, -3.079, 0.544], [-6.157, -12.314, 0.544], [-6.157, -9.236, 0.544], [-6.157, -6.157, 0.544], [-3.079, -6.157, 0.544], [-6.157, -1.539, 1.633], [-3.079, -10.775, 1.633], [-3.079, -7.696, 1.633], [-3.079, -1.539, 1.633], [-6.157, -10.775, 1.633], [-6.157, -7.696, 1.633], [-6.157, -4.618, 1.633], [-3.079, -4.618, 1.633], [-4.618, -4.618, 2.721], [-4.618, -1.539, 2.721], [-7.696, -10.775, 2.721], [-1.539, -4.618, 2.721], [-1.539, -1.539, 2.721], [-4.618, -10.775, 2.721], [-4.618, -7.696, 2.721], [-7.696, -7.696, 2.721], [-4.618, -3.079, 3.81], [-7.696, -12.314, 3.81], [-7.696, -9.236, 3.81], [-1.539, -3.079, 3.81], [-4.618, -12.314, 3.81], [-4.618, -9.236, 3.81], [-4.618, -6.157, 3.81], [-1.539, -6.157, 3.81], [-3.084, -6.15, 4.894], [-3.074, -3.08, 4.905], [-6.155, -12.308, 4.91], [-6.155, -6.16, 4.9], [-6.158, -3.07, 4.907], [-3.078, -12.317, 4.911], [-3.081, -9.24, 4.904], [-6.158, -9.237, 4.917], [-3.098, -7.686, 5.961], [-6.157, -4.616, 5.972], [-3.062, -1.537, 5.985], [-3.078, -4.621, 5.99], [-6.165, -7.693, 6.0], [-3.081, -10.783, 6.0], [-6.149, -1.533, 6.014], [-6.154, -10.777, 6.022], [-7.744, -7.67, 7.058], [-4.634, -4.621, 7.073], [-1.521, -4.622, 7.075], [-4.58, -1.547, 7.089], [-4.604, -7.692, 7.082], [-7.712, -10.777, 7.11], [-1.547, -1.532, 7.11], [-4.6, -10.782, 7.124], [-7.769, -9.184, 8.123], [-4.638, -6.152, 8.156], [-1.523, -3.091, 8.154], [-4.589, -3.091, 8.165], [-1.562, -6.151, 8.173], [-4.576, -0.026, 8.191], [-4.608, -9.233, 8.193], [-4.6, -12.305, 8.249], [-6.219, -9.102, 9.146], [-6.139, -2.937, 9.236], [-6.171, -6.372, 9.252], [-3.116, -5.915, 9.258], [-3.045, -3.306, 9.26], [-6.094, -0.311, 9.292], [-3.082, -9.187, 9.36], [-6.151, -12.196, 9.361], [-6.446, -10.539, 10.316], [-8.201, -10.851, 10.906], [-6.142, -4.674, 11.015], [-3.345, -7.527, 11.038], [-2.81, -1.629, 11.048], [-6.572, -7.849, 11.966], [-4.716, -11.158, 12.03], [-5.761, -1.796, 12.043], [-3.065, -4.658, 12.062], [-6.215, -4.762, 14.493], [-2.494, -1.692, 14.52], [-7.828, -10.931, 14.471], [-3.778, -7.804, 14.41], [-3.145, -4.746, 15.4], [-5.525, -1.678, 15.382], [-4.729, -10.896, 15.34], [-6.925, -7.839, 15.352], [-4.329, -3.212, 16.862], [-0.505, -0.129, 16.842], [-5.852, -9.38, 16.854], [-1.97, -6.303, 16.836], [-1.239, -3.21, 17.728], [-3.572, -0.125, 17.73], [-2.777, -9.37, 17.707], [-5.056, -6.302, 17.708], [-4.281, -3.213, 20.231], [-0.475, -0.129, 20.218], [-5.89, -9.362, 20.225], [-1.997, -6.286, 20.204], [-1.198, -3.216, 21.097], [-3.549, -0.13, 21.122], [-2.814, -9.358, 21.086], [-5.077, -6.286, 21.088], [-2.335, -1.678, 22.588], [-7.837, -10.894, 22.582], [-4.02, -7.862, 22.593], [-6.148, -4.718, 22.597], [-5.384, -1.627, 23.413], [-4.787, -10.945, 23.413], [-7.175, -7.788, 23.432], [-2.993, -4.788, 23.434]]}}, {"contact_face": "(001)", "contact_strains_percent": [6.6, -2.3], "area_angstrom2": 56.9, "formula": "C60Si83Sr13", "electron_barrier_eV": 0.2, "hole_barrier_eV": 2.02, "interface_energy_J_per_m2": 1.8, "rough_electron_barriers_at_the_semiconductors_upper_and_lower_faces_from_the_field_in_its_middle_eV": [0.61, -0.21], "k_mesh": [6, 4, 1], "largest_force_eV_per_angstrom": 0.081, "relaxation_settled": true, "thickest_mixed_layer_angstrom": 0.0, "contact_atoms": 27, "contact_atoms_over_3.6_angstrom_from_the_semiconductors": 17, "structure_from_the_learned_potential": {"lattice_angstrom": [[-6.157, 0.0, 0.0], [-3.079, -9.236, 0.0], [0.761, 2.08, 38.634]], "species": ["Si", "Si", "Sr", "Sr", "Si", "Sr", "Sr", "Si", "Si", "Si", "Si", "Si", "Si", "Si", "Si", "Si", "C", "C", "C", "C", "C", "C", "Si", "Si", "Si", "Si", "Si", "Si", "C", "C", "C", "C", "C", "C", "Si", "Si", "Si", "Si", "Si", "Si", "C", "C", "C", "C", "C", "C", "Si", "Si", "Si", "Si", "Si", "Si", "C", "C", "C", "C", "C", "C", "Si", "Si", "Si", "Si", "Si", "Si", "C", "C", "C", "C", "C", "C", "Si", "Si", "Si", "Si", "Si", "Si", "C", "C", "C", "C", "C", "C", "Si", "Si", "Si", "Si", "Si", "Si", "C", "C", "C", "C", "C", "C", "Si", "Si", "Si", "Si", "Si", "Si", "C", "C", "C", "C", "C", "C", "Si", "Si", "Si", "Si", "Si", "Si", "C", "C", "C", "C", "C", "C", "Si", "Si", "Si", "Si", "Si", "Si", "C", "C", "C", "C", "C", "C", "Si", "Si", "Si", "Si", "Si", "Si", "Si", "Si", "Si", "Sr", "Sr", "Sr", "Si", "Si", "Sr", "Sr", "Si", "Si", "Si", "Si", "Sr", "Sr", "Sr", "Sr", "Si", "Si"], "cartesian_positions_angstrom": [[-4.784, -5.493, -18.049], [-6.503, -1.069, -17.708], [-6.163, -8.53, -17.472], [-1.56, -4.31, -17.487], [-1.832, -1.65, -15.822], [-4.483, -6.105, -15.239], [-4.91, -1.767, -15.131], [-7.653, -5.898, -14.272], [-4.69, -9.086, -14.267], [-1.537, -3.429, -14.141], [-5.944, 0.004, -12.566], [-3.306, -0.002, -12.556], [-5.951, -6.128, -12.497], [-3.247, -6.126, -12.486], [-3.306, -3.087, -12.49], [-5.927, -3.094, -12.473], [-6.171, -7.693, -11.469], [-3.071, -7.695, -11.469], [-6.141, -1.528, -11.456], [-3.109, -1.533, -11.453], [-6.132, -4.611, -11.406], [-3.097, -4.604, -11.408], [-1.544, -1.535, -10.386], [-4.621, -7.721, -10.368], [-7.696, -7.67, -10.356], [-7.694, -4.602, -10.351], [-4.622, -1.526, -10.32], [-4.614, -4.616, -10.288], [-1.543, -0.007, -9.282], [-1.54, -3.063, -9.279], [-7.698, -6.143, -9.271], [-7.699, -9.214, -9.266], [-4.618, -6.179, -9.263], [-4.62, -3.066, -9.24], [-3.084, -9.229, -8.172], [-6.157, -9.231, -8.172], [-6.159, -6.16, -8.167], [-3.078, -6.16, -8.167], [-3.072, -3.069, -8.164], [-6.165, -3.068, -8.163], [-6.16, -4.615, -7.086], [-3.078, -4.615, -7.086], [-3.078, -1.532, -7.081], [-6.161, -1.531, -7.082], [-3.08, -7.695, -7.081], [-6.157, -7.696, -7.082], [-4.619, -4.616, -5.991], [-4.619, -1.535, -5.99], [-7.697, -4.618, -5.99], [-7.696, -7.697, -5.989], [-4.619, -7.694, -5.988], [-1.54, -1.534, -5.987], [-1.54, -3.077, -4.903], [-1.54, 0.003, -4.9], [-4.618, -3.076, -4.904], [-4.618, 0.001, -4.901], [-7.697, -6.157, -4.902], [-4.618, -6.155, -4.903], [-6.157, -6.157, -3.81], [-6.157, -3.079, -3.81], [-3.079, -6.157, -3.81], [-3.079, -3.079, -3.81], [-3.079, 0.0, -3.81], [0.0, 0.0, -3.81], [-6.157, -4.618, -2.721], [-6.157, -1.539, -2.721], [-3.079, -4.618, -2.721], [-3.079, -1.539, -2.721], [-6.157, -7.696, -2.721], [-3.079, -7.696, -2.721], [-4.618, -7.696, -1.633], [-4.618, -4.618, -1.633], [-7.696, -7.696, -1.633], [-1.539, -4.618, -1.633], [-1.539, -1.539, -1.633], [-4.618, -1.539, -1.633], [-4.618, -6.157, -0.544], [-4.618, -3.079, -0.544], [-7.696, -6.157, -0.544], [-1.539, -3.079, -0.544], [-1.539, 0.0, -0.544], [-4.618, 0.0, -0.544], [-3.079, -9.236, 0.544], [-3.079, -6.157, 0.544], [-6.157, -9.236, 0.544], [-6.157, -6.157, 0.544], [-6.157, -3.079, 0.544], [-3.079, -3.079, 0.544], [-3.079, -7.696, 1.633], [-3.079, -4.618, 1.633], [-6.157, -7.696, 1.633], [-6.157, -4.618, 1.633], [-6.157, -1.539, 1.633], [-3.079, -1.539, 1.633], [-4.618, -1.539, 2.721], [-7.696, -7.696, 2.721], [-1.539, -1.539, 2.721], [-4.618, -7.696, 2.721], [-4.618, -4.618, 2.721], [-1.539, -4.618, 2.721], [-7.696, -9.236, 3.81], [-7.696, -6.157, 3.81], [-4.618, -9.236, 3.81], [-4.618, -6.157, 3.81], [-4.618, -3.079, 3.81], [-1.539, -3.079, 3.81], [-3.078, -3.086, 4.898], [-6.157, -9.234, 4.899], [-6.157, -3.078, 4.898], [-3.078, -9.238, 4.897], [-3.078, -6.155, 4.901], [-6.157, -6.163, 4.901], [-3.077, -1.544, 5.977], [-3.078, -7.696, 5.984], [-6.157, -4.621, 5.985], [-6.156, -1.541, 5.994], [-6.157, -7.698, 6.006], [-3.078, -4.62, 6.007], [-4.6, -1.542, 7.068], [-1.555, -1.542, 7.07], [-7.716, -7.703, 7.084], [-4.638, -4.623, 7.085], [-7.676, -4.621, 7.086], [-4.597, -7.704, 7.084], [-4.62, -3.079, 8.164], [-1.534, -3.077, 8.167], [-4.618, -0.01, 8.16], [-1.539, -0.01, 8.167], [-4.618, -6.164, 8.182], [-7.696, -6.16, 8.185], [-6.152, -2.822, 9.247], [-6.154, -0.274, 9.24], [-3.081, -5.9, 9.258], [-3.078, -3.226, 9.253], [-6.159, -6.441, 9.257], [-6.164, -9.074, 9.262], [-6.216, -4.618, 10.912], [-2.931, -7.754, 10.867], [-3.144, -1.506, 11.012], [-3.181, -4.49, 12.07], [-6.285, -1.632, 12.245], [-5.912, -7.687, 12.171], [-6.346, -4.786, 13.242], [-2.68, -7.823, 13.145], [-2.465, -5.608, 15.122], [-3.954, -0.67, 14.857], [-4.874, -3.543, 14.648], [-4.035, -8.697, 14.961], [-4.086, -3.544, 16.923], [-8.805, -8.174, 16.954], [-0.833, -2.13, 16.785], [-5.474, -6.594, 16.853], [-2.488, -5.535, 19.028], [-4.015, -0.794, 18.984], [-5.473, -4.051, 18.841], [-4.027, -8.694, 18.94]]}, "structure_relaxed_in_r2scan": {"lattice_angstrom": [[-6.157, 0.0, 0.0], [-3.079, -9.236, 0.0], [0.747, 2.068, 38.682]], "species": ["Si", "Si", "Sr", "Sr", "Si", "Sr", "Sr", "Si", "Si", "Si", "Si", "Si", "Si", "Si", "Si", "Si", "C", "C", "C", "C", "C", "C", "Si", "Si", "Si", "Si", "Si", "Si", "C", "C", "C", "C", "C", "C", "Si", "Si", "Si", "Si", "Si", "Si", "C", "C", "C", "C", "C", "C", "Si", "Si", "Si", "Si", "Si", "Si", "C", "C", "C", "C", "C", "C", "Si", "Si", "Si", "Si", "Si", "Si", "C", "C", "C", "C", "C", "C", "Si", "Si", "Si", "Si", "Si", "Si", "C", "C", "C", "C", "C", "C", "Si", "Si", "Si", "Si", "Si", "Si", "C", "C", "C", "C", "C", "C", "Si", "Si", "Si", "Si", "Si", "Si", "C", "C", "C", "C", "C", "C", "Si", "Si", "Si", "Si", "Si", "Si", "C", "C", "C", "C", "C", "C", "Si", "Si", "Si", "Si", "Si", "Si", "C", "C", "C", "C", "C", "C", "Si", "Si", "Si", "Si", "Si", "Si", "Si", "Si", "Si", "Sr", "Sr", "Sr", "Si", "Si", "Sr", "Sr", "Si", "Si", "Si", "Si", "Sr", "Sr", "Sr", "Sr", "Si", "Si"], "cartesian_positions_angstrom": [[-4.866, -5.54, -18.07], [-6.489, -1.034, -17.727], [-6.198, -8.556, -17.588], [-1.597, -4.284, -17.563], [-1.77, -1.606, -15.849], [-4.44, -6.141, -15.297], [-4.854, -1.804, -15.178], [-7.646, -5.863, -14.29], [-4.684, -9.088, -14.274], [-1.544, -3.424, -14.198], [-5.985, -0.008, -12.576], [-3.277, -0.019, -12.566], [-5.969, -6.13, -12.524], [-3.224, -6.132, -12.507], [-3.274, -3.084, -12.516], [-5.97, -3.089, -12.502], [-6.167, -7.698, -11.474], [-3.068, -7.701, -11.468], [-6.146, -1.534, -11.443], [-3.104, -1.541, -11.439], [-6.13, -4.611, -11.416], [-3.098, -4.606, -11.415], [-1.545, -1.542, -10.372], [-4.62, -7.725, -10.372], [-7.695, -7.671, -10.36], [-7.694, -4.605, -10.357], [-4.623, -1.534, -10.317], [-4.615, -4.618, -10.298], [-1.542, -0.008, -9.274], [-1.54, -3.072, -9.268], [-7.697, -6.145, -9.268], [-7.696, -9.217, -9.264], [-4.618, -6.18, -9.263], [-4.62, -3.073, -9.233], [-3.081, -9.232, -8.173], [-6.156, -9.232, -8.171], [-6.158, -6.161, -8.169], [-3.078, -6.162, -8.169], [-3.073, -3.074, -8.161], [-6.165, -3.074, -8.161], [-6.159, -4.619, -7.084], [-3.078, -4.62, -7.084], [-3.076, -1.534, -7.081], [-6.16, -1.533, -7.082], [-3.079, -7.697, -7.083], [-6.157, -7.696, -7.082], [-4.618, -4.617, -5.99], [-4.618, -1.538, -5.989], [-7.697, -4.62, -5.987], [-7.697, -7.699, -5.988], [-4.618, -7.695, -5.988], [-1.539, -1.535, -5.986], [-1.539, -3.078, -4.905], [-1.539, 0.002, -4.902], [-4.618, -3.078, -4.905], [-4.618, -0.001, -4.903], [-7.697, -6.16, -4.904], [-4.618, -6.156, -4.904], [-6.157, -6.157, -3.81], [-6.157, -3.079, -3.81], [-3.079, -6.157, -3.81], [-3.079, -3.079, -3.81], [-3.079, 0.0, -3.81], [0.0, 0.0, -3.81], [-6.157, -4.618, -2.721], [-6.157, -1.539, -2.721], [-3.079, -4.618, -2.721], [-3.079, -1.539, -2.721], [-6.157, -7.696, -2.721], [-3.079, -7.696, -2.721], [-4.618, -7.696, -1.633], [-4.618, -4.618, -1.633], [-7.696, -7.696, -1.633], [-1.539, -4.618, -1.633], [-1.539, -1.539, -1.633], [-4.618, -1.539, -1.633], [-4.618, -6.157, -0.544], [-4.618, -3.079, -0.544], [-7.696, -6.157, -0.544], [-1.539, -3.079, -0.544], [-1.539, 0.0, -0.544], [-4.618, 0.0, -0.544], [-3.079, -9.236, 0.544], [-3.079, -6.157, 0.544], [-6.157, -9.236, 0.544], [-6.157, -6.157, 0.544], [-6.157, -3.079, 0.544], [-3.079, -3.079, 0.544], [-3.079, -7.696, 1.633], [-3.079, -4.618, 1.633], [-6.157, -7.696, 1.633], [-6.157, -4.618, 1.633], [-6.157, -1.539, 1.633], [-3.079, -1.539, 1.633], [-4.618, -1.539, 2.721], [-7.696, -7.696, 2.721], [-1.539, -1.539, 2.721], [-4.618, -7.696, 2.721], [-4.618, -4.618, 2.721], [-1.539, -4.618, 2.721], [-7.696, -9.236, 3.81], [-7.696, -6.157, 3.81], [-4.618, -9.236, 3.81], [-4.618, -6.157, 3.81], [-4.618, -3.079, 3.81], [-1.539, -3.079, 3.81], [-3.078, -3.086, 4.905], [-6.157, -9.232, 4.906], [-6.157, -3.076, 4.904], [-3.079, -9.238, 4.904], [-3.079, -6.153, 4.907], [-6.157, -6.163, 4.907], [-3.075, -1.543, 5.973], [-3.081, -7.695, 5.979], [-6.157, -4.62, 5.98], [-6.156, -1.54, 5.996], [-6.158, -7.697, 6.006], [-3.078, -4.62, 6.007], [-4.594, -1.54, 7.074], [-1.558, -1.54, 7.081], [-7.723, -7.7, 7.09], [-4.641, -4.62, 7.091], [-7.672, -4.62, 7.093], [-4.596, -7.701, 7.093], [-4.617, -3.076, 8.164], [-1.532, -3.079, 8.172], [-4.618, -0.007, 8.158], [-1.537, -0.007, 8.172], [-4.622, -6.158, 8.182], [-7.701, -6.16, 8.185], [-6.147, -2.833, 9.261], [-6.15, -0.258, 9.256], [-3.088, -5.921, 9.272], [-3.078, -3.217, 9.261], [-6.163, -6.413, 9.275], [-6.164, -9.076, 9.266], [-6.165, -4.616, 10.946], [-2.927, -7.749, 10.9], [-3.142, -1.509, 11.01], [-3.129, -4.514, 12.079], [-6.269, -1.625, 12.265], [-5.924, -7.696, 12.172], [-6.286, -4.817, 13.309], [-2.68, -7.8, 13.181], [-2.496, -5.588, 15.124], [-3.933, -0.642, 14.845], [-4.88, -3.498, 14.648], [-4.022, -8.74, 14.984], [-4.091, -3.473, 16.904], [-8.805, -8.163, 16.968], [-0.875, -2.1, 16.766], [-5.52, -6.617, 16.784], [-2.53, -5.546, 19.022], [-4.037, -0.819, 18.978], [-5.5, -4.057, 18.777], [-4.02, -8.676, 18.947]]}}, {"contact_face": "(111)", "contact_strains_percent": [4.5, -1.9], "area_angstrom2": 75.8, "formula": "C80Si107Sr18", "electron_barrier_eV": 0.43, "hole_barrier_eV": 1.79, "interface_energy_J_per_m2": 1.93, "rough_electron_barriers_at_the_semiconductors_upper_and_lower_faces_from_the_field_in_its_middle_eV": [0.77, 0.1], "k_mesh": [4, 2, 1], "largest_force_eV_per_angstrom": 0.102, "relaxation_settled": true, "thickest_mixed_layer_angstrom": 0.0, "contact_atoms": 37, "contact_atoms_over_3.6_angstrom_from_the_semiconductors": 25, "structure_from_the_learned_potential": {"lattice_angstrom": [[-6.157, 0.0, 0.0], [-3.079, -12.314, 0.0], [-1.799, -5.592, 38.163]], "species": ["Sr", "Si", "Sr", "Si", "Si", "Si", "Sr", "Sr", "Sr", "Si", "Si", "Si", "Si", "Si", "Si", "Si", "Si", "Si", "Si", "Si", "C", "C", "C", "C", "C", "C", "C", "C", "Si", "Si", "Si", "Si", "Si", "Si", "Si", "Si", "C", "C", "C", "C", "C", "C", "C", "C", "Si", "Si", "Si", "Si", "Si", "Si", "Si", "Si", "C", "C", "C", "C", "C", "C", "C", "C", "Si", "Si", "Si", "Si", "Si", "Si", "Si", "Si", "C", "C", "C", "C", "C", "C", "C", "C", "Si", "Si", "Si", "Si", "Si", "Si", "Si", "Si", "C", "C", "C", "C", "C", "C", "C", "C", "Si", "Si", "Si", "Si", "Si", "Si", "Si", "Si", "C", "C", "C", "C", "C", "C", "C", "C", "Si", "Si", "Si", "Si", "Si", "Si", "Si", "Si", "C", "C", "C", "C", "C", "C", "C", "C", "Si", "Si", "Si", "Si", "Si", "Si", "Si", "Si", "C", "C", "C", "C", "C", "C", "C", "C", "Si", "Si", "Si", "Si", "Si", "Si", "Si", "Si", "C", "C", "C", "C", "C", "C", "C", "C", "Si", "Si", "Si", "Si", "Si", "Si", "Si", "Si", "C", "C", "C", "C", "C", "C", "C", "C", "Si", "Si", "Si", "Si", "Si", "Si", "Si", "Sr", "Si", "Si", "Si", "Sr", "Sr", "Si", "Sr", "Sr", "Sr", "Sr", "Si", "Si", "Si", "Si", "Si", "Sr", "Sr", "Sr", "Sr", "Si", "Si", "Si", "Si", "Sr", "Sr"], "cartesian_positions_angstrom": [[-5.547, -3.286, -15.416], [-5.262, -6.424, -15.58], [-6.741, -9.283, -15.39], [-4.056, -0.449, -15.372], [-5.63, -11.872, -13.764], [-6.627, -6.416, -13.577], [-3.508, -7.66, -13.317], [-2.794, -2.685, -12.955], [-5.846, -0.194, -12.632], [-6.131, -4.427, -12.197], [-6.183, -10.503, -11.949], [-6.263, -8.054, -11.907], [-4.393, -4.606, -10.402], [-1.722, -4.586, -10.393], [-1.757, -1.526, -10.338], [-4.297, -1.555, -10.343], [-7.974, -7.712, -10.298], [-4.402, -10.745, -10.294], [-4.398, -7.707, -10.289], [-7.942, -10.75, -10.273], [-1.566, -6.14, -9.307], [-4.595, -6.139, -9.294], [-4.589, -3.097, -9.28], [-7.703, -12.31, -9.262], [-1.536, -3.084, -9.264], [-4.61, -12.292, -9.254], [-7.745, -9.225, -9.216], [-4.602, -9.227, -9.221], [-6.16, -6.144, -8.22], [-6.141, -3.089, -8.212], [-6.156, -12.289, -8.174], [-6.169, -9.226, -8.169], [-6.156, -0.029, -8.16], [-3.066, -3.074, -8.158], [-3.078, -6.136, -8.15], [-3.091, -9.236, -8.091], [-6.162, -7.676, -7.11], [-6.154, -4.623, -7.11], [-6.152, -1.561, -7.095], [-3.077, -1.524, -7.094], [-6.164, -10.759, -7.082], [-3.074, -4.612, -7.071], [-3.081, -10.794, -7.063], [-3.081, -7.677, -7.065], [-1.536, -1.542, -5.996], [-4.615, -1.542, -5.994], [-4.621, -4.617, -5.993], [-1.529, -4.616, -5.991], [-4.628, -7.685, -5.986], [-7.691, -7.684, -5.984], [-4.624, -10.778, -5.981], [-7.696, -10.776, -5.978], [-7.696, -9.23, -4.903], [-1.536, -6.152, -4.9], [-1.538, -3.077, -4.905], [-4.621, -9.231, -4.904], [-4.622, -6.153, -4.901], [-4.619, -3.079, -4.905], [-4.618, -0.004, -4.902], [-1.54, -0.003, -4.902], [-6.157, -12.314, -3.81], [-6.157, -9.236, -3.81], [-6.157, -6.157, -3.81], [-3.079, -12.314, -3.81], [-3.079, -9.236, -3.81], [-3.079, -6.157, -3.81], [-3.079, -3.079, -3.81], [-6.157, -3.079, -3.81], [-6.157, -10.775, -2.721], [-6.157, -7.696, -2.721], [-6.157, -4.618, -2.721], [-3.079, -10.775, -2.721], [-3.079, -7.696, -2.721], [-3.079, -4.618, -2.721], [-3.079, -1.539, -2.721], [-6.157, -1.539, -2.721], [-1.539, -1.539, -1.633], [-4.618, -10.775, -1.633], [-4.618, -7.696, -1.633], [-4.618, -1.539, -1.633], [-7.696, -10.775, -1.633], [-7.696, -7.696, -1.633], [-1.539, -4.618, -1.633], [-4.618, -4.618, -1.633], [-1.539, 0.0, -0.544], [-4.618, -9.236, -0.544], [-4.618, -6.157, -0.544], [-4.618, 0.0, -0.544], [-7.696, -9.236, -0.544], [-1.539, -6.157, -0.544], [-1.539, -3.079, -0.544], [-4.618, -3.079, -0.544], [-6.157, -3.079, 0.544], [-3.079, -12.314, 0.544], [-3.079, -9.236, 0.544], [-3.079, -3.079, 0.544], [-6.157, -12.314, 0.544], [-6.157, -9.236, 0.544], [-6.157, -6.157, 0.544], [-3.079, -6.157, 0.544], [-6.157, -1.539, 1.633], [-3.079, -10.775, 1.633], [-3.079, -7.696, 1.633], [-3.079, -1.539, 1.633], [-6.157, -10.775, 1.633], [-6.157, -7.696, 1.633], [-6.157, -4.618, 1.633], [-3.079, -4.618, 1.633], [-4.618, -4.618, 2.721], [-4.618, -1.539, 2.721], [-7.696, -10.775, 2.721], [-1.539, -4.618, 2.721], [-1.539, -1.539, 2.721], [-4.618, -10.775, 2.721], [-4.618, -7.696, 2.721], [-7.696, -7.696, 2.721], [-4.618, -3.079, 3.81], [-7.696, -12.314, 3.81], [-7.696, -9.236, 3.81], [-1.539, -3.079, 3.81], [-4.618, -12.314, 3.81], [-4.618, -9.236, 3.81], [-4.618, -6.157, 3.81], [-1.539, -6.157, 3.81], [-3.079, -6.154, 4.9], [-3.079, -3.075, 4.901], [-6.156, -12.321, 4.906], [-6.155, -6.155, 4.902], [-6.157, -3.077, 4.902], [-3.079, -12.323, 4.904], [-3.077, -9.241, 4.897], [-6.156, -9.239, 4.9], [-3.078, -10.778, 5.984], [-3.084, -4.613, 5.986], [-6.155, -10.776, 5.988], [-6.156, -4.615, 5.99], [-3.076, -7.698, 5.985], [-6.15, -7.698, 5.992], [-3.079, -1.547, 6.001], [-6.16, -1.549, 5.999], [-7.698, -10.792, 7.074], [-7.695, -7.706, 7.069], [-1.545, -4.604, 7.072], [-4.612, -10.787, 7.078], [-4.618, -4.596, 7.086], [-4.608, -7.698, 7.078], [-4.621, -1.554, 7.097], [-1.54, -1.551, 7.108], [-7.704, -12.323, 8.165], [-7.7, -6.152, 8.142], [-7.693, -9.248, 8.161], [-4.613, -12.304, 8.168], [-4.608, -6.145, 8.164], [-4.6, -9.239, 8.172], [-1.554, -3.109, 8.197], [-4.629, -3.084, 8.216], [-6.163, -6.142, 9.208], [-6.151, -9.252, 9.234], [-3.064, -6.147, 9.239], [-3.058, -9.248, 9.265], [-3.099, -0.05, 9.26], [-6.138, -0.048, 9.284], [-6.177, -3.051, 9.32], [-3.091, -3.055, 9.335], [-6.165, -7.684, 10.266], [-6.242, -1.53, 10.341], [-3.076, -1.525, 10.339], [-3.05, -7.693, 10.327], [-6.144, -10.785, 10.312], [-3.036, -10.777, 10.38], [-6.163, -4.647, 10.385], [-3.08, -4.648, 10.422], [-1.592, -1.275, 11.355], [-4.64, -7.537, 11.312], [-4.608, -10.95, 11.377], [-7.646, -7.546, 11.376], [-1.517, -4.849, 11.48], [-7.634, -10.758, 11.444], [-4.652, -5.038, 11.485], [-4.748, -2.119, 12.344], [-4.841, -9.146, 13.084], [-7.346, -9.124, 13.14], [-1.697, -2.676, 13.424], [-5.688, -11.935, 14.036], [-3.164, -6.363, 13.772], [-0.266, -1.627, 15.117], [-6.636, -4.644, 15.692], [-8.774, -10.496, 15.757], [-3.533, -2.32, 16.381], [-5.384, -8.337, 16.506], [-5.547, -11.422, 17.003], [-3.599, -5.522, 16.943], [-2.095, -7.25, 16.367], [-4.248, -10.503, 18.767], [-2.48, -4.367, 18.747], [-2.52, -7.844, 19.217], [-0.917, -1.522, 18.722], [-7.15, -11.618, 19.554], [-5.548, -5.474, 19.524], [-5.564, -8.768, 19.965], [-3.899, -2.612, 19.828], [-4.364, -7.784, 21.885], [-2.615, -1.57, 21.659], [-2.639, -4.872, 21.9], [-4.112, -11.063, 21.89]]}, "structure_relaxed_in_r2scan": {"lattice_angstrom": [[-6.157, 0.0, 0.0], [-3.079, -12.314, 0.0], [-1.832, -5.573, 38.199]], "species": ["Sr", "Si", "Sr", "Si", "Si", "Si", "Sr", "Sr", "Sr", "Si", "Si", "Si", "Si", "Si", "Si", "Si", "Si", "Si", "Si", "Si", "C", "C", "C", "C", "C", "C", "C", "C", "Si", "Si", "Si", "Si", "Si", "Si", "Si", "Si", "C", "C", "C", "C", "C", "C", "C", "C", "Si", "Si", "Si", "Si", "Si", "Si", "Si", "Si", "C", "C", "C", "C", "C", "C", "C", "C", "Si", "Si", "Si", "Si", "Si", "Si", "Si", "Si", "C", "C", "C", "C", "C", "C", "C", "C", "Si", "Si", "Si", "Si", "Si", "Si", "Si", "Si", "C", "C", "C", "C", "C", "C", "C", "C", "Si", "Si", "Si", "Si", "Si", "Si", "Si", "Si", "C", "C", "C", "C", "C", "C", "C", "C", "Si", "Si", "Si", "Si", "Si", "Si", "Si", "Si", "C", "C", "C", "C", "C", "C", "C", "C", "Si", "Si", "Si", "Si", "Si", "Si", "Si", "Si", "C", "C", "C", "C", "C", "C", "C", "C", "Si", "Si", "Si", "Si", "Si", "Si", "Si", "Si", "C", "C", "C", "C", "C", "C", "C", "C", "Si", "Si", "Si", "Si", "Si", "Si", "Si", "Si", "C", "C", "C", "C", "C", "C", "C", "C", "Si", "Si", "Si", "Si", "Si", "Si", "Si", "Sr", "Si", "Si", "Si", "Sr", "Sr", "Si", "Sr", "Sr", "Sr", "Sr", "Si", "Si", "Si", "Si", "Si", "Sr", "Sr", "Sr", "Sr", "Si", "Si", "Si", "Si", "Sr", "Sr"], "cartesian_positions_angstrom": [[-5.529, -3.274, -15.418], [-5.18, -6.411, -15.585], [-6.701, -9.256, -15.434], [-4.027, -0.452, -15.417], [-5.62, -11.866, -13.771], [-6.579, -6.413, -13.601], [-3.465, -7.645, -13.297], [-2.81, -2.647, -12.948], [-5.866, -0.25, -12.66], [-6.154, -4.406, -12.202], [-6.178, -10.502, -11.976], [-6.267, -8.062, -11.935], [-4.432, -4.605, -10.423], [-1.709, -4.588, -10.408], [-1.734, -1.526, -10.377], [-4.305, -1.554, -10.389], [-7.944, -7.714, -10.299], [-4.422, -10.766, -10.306], [-4.445, -7.723, -10.298], [-7.91, -10.763, -10.286], [-1.568, -6.143, -9.306], [-4.606, -6.148, -9.307], [-4.586, -3.101, -9.292], [-7.69, -12.311, -9.265], [-1.535, -3.094, -9.275], [-4.615, -12.295, -9.251], [-7.743, -9.232, -9.223], [-4.607, -9.237, -9.226], [-6.163, -6.145, -8.214], [-6.141, -3.093, -8.229], [-6.155, -12.292, -8.179], [-6.169, -9.235, -8.16], [-6.152, -0.032, -8.175], [-3.065, -3.078, -8.179], [-3.086, -6.138, -8.154], [-3.093, -9.245, -8.093], [-6.163, -7.681, -7.105], [-6.153, -4.623, -7.11], [-6.152, -1.564, -7.1], [-3.076, -1.531, -7.098], [-6.162, -10.763, -7.072], [-3.077, -4.616, -7.073], [-3.08, -10.798, -7.064], [-3.085, -7.682, -7.068], [-1.536, -1.545, -6.003], [-4.615, -1.544, -6.001], [-4.622, -4.618, -5.995], [-1.53, -4.617, -5.996], [-4.63, -7.686, -5.984], [-7.694, -7.686, -5.984], [-4.623, -10.781, -5.98], [-7.697, -10.78, -5.978], [-7.696, -9.232, -4.904], [-1.536, -6.154, -4.903], [-1.538, -3.08, -4.908], [-4.62, -9.233, -4.905], [-4.622, -6.154, -4.902], [-4.619, -3.08, -4.907], [-4.617, -0.006, -4.903], [-1.54, -0.006, -4.904], [-6.157, -12.314, -3.81], [-6.157, -9.236, -3.81], [-6.157, -6.157, -3.81], [-3.079, -12.314, -3.81], [-3.079, -9.236, -3.81], [-3.079, -6.157, -3.81], [-3.079, -3.079, -3.81], [-6.157, -3.079, -3.81], [-6.157, -10.775, -2.721], [-6.157, -7.696, -2.721], [-6.157, -4.618, -2.721], [-3.079, -10.775, -2.721], [-3.079, -7.696, -2.721], [-3.079, -4.618, -2.721], [-3.079, -1.539, -2.721], [-6.157, -1.539, -2.721], [-1.539, -1.539, -1.633], [-4.618, -10.775, -1.633], [-4.618, -7.696, -1.633], [-4.618, -1.539, -1.633], [-7.696, -10.775, -1.633], [-7.696, -7.696, -1.633], [-1.539, -4.618, -1.633], [-4.618, -4.618, -1.633], [-1.539, 0.0, -0.544], [-4.618, -9.236, -0.544], [-4.618, -6.157, -0.544], [-4.618, 0.0, -0.544], [-7.696, -9.236, -0.544], [-1.539, -6.157, -0.544], [-1.539, -3.079, -0.544], [-4.618, -3.079, -0.544], [-6.157, -3.079, 0.544], [-3.079, -12.314, 0.544], [-3.079, -9.236, 0.544], [-3.079, -3.079, 0.544], [-6.157, -12.314, 0.544], [-6.157, -9.236, 0.544], [-6.157, -6.157, 0.544], [-3.079, -6.157, 0.544], [-6.157, -1.539, 1.633], [-3.079, -10.775, 1.633], [-3.079, -7.696, 1.633], [-3.079, -1.539, 1.633], [-6.157, -10.775, 1.633], [-6.157, -7.696, 1.633], [-6.157, -4.618, 1.633], [-3.079, -4.618, 1.633], [-4.618, -4.618, 2.721], [-4.618, -1.539, 2.721], [-7.696, -10.775, 2.721], [-1.539, -4.618, 2.721], [-1.539, -1.539, 2.721], [-4.618, -10.775, 2.721], [-4.618, -7.696, 2.721], [-7.696, -7.696, 2.721], [-4.618, -3.079, 3.81], [-7.696, -12.314, 3.81], [-7.696, -9.236, 3.81], [-1.539, -3.079, 3.81], [-4.618, -12.314, 3.81], [-4.618, -9.236, 3.81], [-4.618, -6.157, 3.81], [-1.539, -6.157, 3.81], [-3.08, -6.148, 4.902], [-3.079, -3.074, 4.904], [-6.157, -12.322, 4.907], [-6.156, -6.149, 4.904], [-6.158, -3.077, 4.905], [-3.079, -12.324, 4.906], [-3.078, -9.239, 4.898], [-6.156, -9.239, 4.899], [-3.076, -10.778, 5.979], [-3.086, -4.609, 5.991], [-6.156, -10.777, 5.983], [-6.158, -4.61, 5.996], [-3.076, -7.694, 5.98], [-6.152, -7.696, 5.986], [-3.08, -1.547, 6.004], [-6.161, -1.55, 6.002], [-7.696, -10.792, 7.069], [-7.695, -7.697, 7.065], [-1.549, -4.598, 7.085], [-4.612, -10.791, 7.071], [-4.62, -4.593, 7.097], [-4.61, -7.688, 7.071], [-4.622, -1.555, 7.103], [-1.541, -1.548, 7.114], [-7.699, -12.32, 8.16], [-7.701, -6.153, 8.14], [-7.691, -9.246, 8.149], [-4.612, -12.301, 8.169], [-4.612, -6.144, 8.166], [-4.599, -9.236, 8.147], [-1.558, -3.1, 8.212], [-4.632, -3.082, 8.225], [-6.17, -6.133, 9.216], [-6.14, -9.236, 9.208], [-3.063, -6.14, 9.244], [-3.066, -9.242, 9.236], [-3.097, -0.045, 9.261], [-6.134, -0.049, 9.278], [-6.181, -3.044, 9.337], [-3.097, -3.044, 9.355], [-6.162, -7.691, 10.263], [-6.232, -1.517, 10.363], [-3.083, -1.502, 10.376], [-3.055, -7.709, 10.315], [-6.122, -10.775, 10.293], [-3.043, -10.776, 10.356], [-6.174, -4.652, 10.4], [-3.084, -4.654, 10.425], [-1.577, -1.276, 11.367], [-4.638, -7.533, 11.325], [-4.599, -10.942, 11.394], [-7.653, -7.623, 11.38], [-1.527, -4.794, 11.505], [-7.634, -10.575, 11.334], [-4.662, -5.047, 11.51], [-4.751, -2.163, 12.337], [-4.82, -9.158, 13.116], [-7.34, -9.188, 13.197], [-1.675, -2.679, 13.462], [-5.672, -11.99, 14.045], [-3.149, -6.314, 13.769], [-0.243, -1.63, 15.134], [-6.666, -4.665, 15.806], [-8.783, -10.492, 15.751], [-3.498, -2.332, 16.355], [-5.398, -8.351, 16.507], [-5.538, -11.421, 17.01], [-3.615, -5.545, 16.986], [-2.146, -7.293, 16.369], [-4.241, -10.493, 18.79], [-2.495, -4.374, 18.772], [-2.506, -7.822, 19.225], [-0.924, -1.521, 18.724], [-7.175, -11.612, 19.554], [-5.55, -5.485, 19.569], [-5.543, -8.768, 19.969], [-3.885, -2.605, 19.825], [-4.365, -7.78, 21.89], [-2.603, -1.528, 21.665], [-2.646, -4.858, 21.92], [-4.085, -11.061, 21.911]]}}], "notes_on_the_results": {"notes": ["at electron barriers under 0.02 eV the Fermi level is inside r²SCAN's own conduction band, whose electrons may hold the barrier up", "the search could add or remove atoms at the chemical potentials given, as if from a reservoir, and the interface energy includes what that gained; had the two crystals been their only source, with pure elements left over, the same cells would give 2.11 J/m², or less if those elements reacted in turn"]}, "run_times": ["structure search with the learned potential PET-MAD, 5 runs (156 to 205 atoms): 563 to 1,234 s each on 16 vCPUs (AMD EPYC, Intel Xeon).", "r²SCAN relaxation in our DFT code, 4 runs (156 to 205 atoms): 62 to 359 s each on 16 vCPUs (AMD EPYC, Intel Xeon).", "r²SCAN single point in our DFT code (190 atoms): 315 s on 16 vCPUs (Intel Xeon).", "r²SCAN single point in our DFT code, 3 runs (156 to 205 atoms): 100 to 193 s each on 16 vCPUs (AMD EPYC, Intel Xeon)."]}